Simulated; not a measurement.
{"material": "amorphous Ta₀.₉Sm₀.₁O₂.₄ on monolayer WS₂", "family": "amorphous insulators on monolayer channels", "design": {"channel": "WS2", "host": "Ta", "guest": "Sm", "share": 0.1, "nitrogen": 0}, "what": "one periodic stack of amorphous Ta₀.₉Sm₀.₁O₂.₄ and monolayer WS₂, with two interfaces", "formula": "Sm3Ta27W12H8O76S24", "method": "A stack is periodic, with one perfect trigonal prismatic sheet of 12 formula units between the two faces of a film of the insulator. The film was melted and quenched alone by the learned potential PET-MAD, with every mass set to 25 u, and four hydrogens on each face, which extra anions balance (two H₂O in an oxide). Restraints kept it within 21 Å, the anions apart, and each hydrogen on an anion near its face. That potential, with D3's dispersion, laid the sheet on the film and set the stack's height. Then r²SCAN+rVV10 relaxed its atoms for up to about eight steps at Γ, and r²SCAN at one other k-point lined up the sheet and the film's middle by the potentials at their atoms. The insulator's edges are medians over 6 cells of the glass alone, which PET-MAD quenched and r²SCAN relaxed. They are from PBE0 with 1/ε∞ of exact exchange, in one snapshot of PET-MAD's zero-point and 300 K vibrations. The sheet is cut from the 2H crystal, as r²SCAN+rVV10 relaxes that. Its edges are the free sheet's in HSE06, each moved as spin–orbit coupling moves r²SCAN's. The code is our DFT code, but for the crystal, the spin–orbit shifts and the glass's ε∞, which are VASP's.", "check_against_measurements": {"summary": "This method failed its check, against 20 barriers for holes by photoemission on MoS₂ and WS₂ of one or more layers. A change of insulator was 1.31 eV off (root mean square), where 0.5 was allowed and predicting no change gives 1.28. The values were 1.0 eV off, and the worst, one each of TiO₂ and ZnO, 2.5 eV. Three changes of channel on silica were 0.95 eV off, against 0.57. Six conduction edges by internal photoemission were from 0.4 eV too low to 1.4 eV too high. These figures are from before hydrogen was tethered to the anions in the melt. The channel's gap, which the barrier for electrons subtracts, is unchecked, as are the density, the permittivity and the bonds.", "properties": {}}, "known_limit": "Where our DFT code holds a lanthanide's 4f shell in the core, it uses pslibrary's PAW files with an added f projector. That projector was set by agreement with VASP, so a repeat in VASP isn't wholly independent.", "caveats": ["The barriers rest on the dipoles of the film's faces, which the potential and the assumed amount of hydrogen set, and the standard errors leave that out. The potential feels no long-range field, and nothing keeps a film unpolarised. So a stack's barriers are for the film's middle, between faces whose own can differ by 2 eV. An insulator that is grown on a sheet may meet it quite differently, and its screening of the sheet's gap isn't included.", "A stack has a gap if r²SCAN gives it over 0.3 eV at its one k-point. The others are averaged in, and the mean is unsound if they are the majority.", "The learned potential treated Sm as Y. DFT has Sm with its 4f shell in the core, so the edges leave out any 4f levels.", "By our own rule, a cell is partly crystallised if its cations' strongest Bragg peak is over half a perfect crystal's. Glassy ones have 0.15 to 0.4 of it, and some lie between.", "The hybrid's gaps of these glasses can miss those of real films by about 2 eV either way. Silica's is 9.9 eV against a measured 8.9 (Afanas'ev and Stesmans, 2000).", "The quick quench leaves defects in some films, such as molecules of water, or silicon with under four anions."], "this_stack": {"electron_barrier_ev": 0.836, "hole_barrier_ev": 2.747, "r2scan_gap_at_one_k_point_ev": 2.331}, "mean_of_all_stacks": {"electron_barrier_ev": 0.81, "hole_barrier_ev": 2.774, "percent_with_a_gap": 100.0}, "partly_crystallised": false, "strongest_bragg_peak_of_the_cations": 0.233, "closest_pair_across_without_hydrogen": {"atoms": "S–O", "angstrom": 2.95}, "hydrogens_on_no_anion": 0, "quench_ps": 14.7, "structure_from_learned_potential": {"lattice_angstrom": [[10.97, 0.0, 0.0], [-5.485, 9.5, 0.0], [0.0, 0.0, 26.614]], "sites_fractional": [["W", 0.1641, 0.6822, 0.0537], ["S", 0.8311, 0.3493, 0.9951], ["S", 0.8308, 0.3485, 0.1121], ["W", 0.3306, 0.0153, 0.0536], ["S", 0.9963, 0.6835, 0.9963], ["S", 0.9974, 0.6825, 0.1124], ["W", 0.1646, 0.1822, 0.0536], ["S", 0.8303, 0.8477, 0.9948], ["S", 0.8299, 0.8489, 0.112], ["W", 0.3307, 0.5148, 0.0537], ["S", 0.9972, 0.1819, 0.9949], ["S", 0.9966, 0.1815, 0.1119], ["W", 0.4967, 0.8479, 0.053], ["S", 0.1646, 0.5152, 0.9956], ["S", 0.1634, 0.5153, 0.1123], ["W", 0.4974, 0.3486, 0.0536], ["S", 0.1634, 0.0147, 0.995], ["S", 0.1647, 0.0163, 0.1126], ["W", 0.6633, 0.6814, 0.0534], ["S", 0.3311, 0.3488, 0.9948], ["S", 0.3311, 0.3488, 0.1124], ["W", 0.8304, 0.0145, 0.0532], ["S", 0.4968, 0.6812, 0.9947], ["S", 0.4966, 0.6824, 0.1118], ["W", 0.6641, 0.1819, 0.0535], ["S", 0.3296, 0.8478, 0.9948], ["S", 0.3312, 0.8489, 0.1121], ["W", 0.8298, 0.5149, 0.0539], ["S", 0.4979, 0.1818, 0.9949], ["S", 0.498, 0.1821, 0.1123], ["W", 0.9972, 0.85, 0.0541], ["S", 0.6646, 0.5156, 0.9948], ["S", 0.6637, 0.5156, 0.1123], ["W", 0.9972, 0.3485, 0.0536], ["S", 0.6639, 0.0149, 0.9946], ["S", 0.6638, 0.0147, 0.1118], ["Ta", 0.8447, 0.1741, 0.5074], ["Sm", 0.806, 0.5895, 0.7717], ["Ta", 0.1668, 0.4732, 0.5417], ["O", 0.6015, 0.796, 0.2936], ["O", 0.8515, 0.3356, 0.6273], ["Ta", 0.0664, 0.8673, 0.2864], ["O", 0.622, 0.6258, 0.7652], ["O", 0.3823, 0.0912, 0.795], ["O", 0.0367, 0.7458, 0.6389], ["O", 0.2939, 0.2279, 0.6436], ["O", 0.9711, 0.5267, 0.7871], ["Ta", 0.8892, 0.6574, 0.5357], ["O", 0.377, 0.5289, 0.3799], ["O", 0.4974, 0.897, 0.8233], ["O", 0.1517, 0.0705, 0.2698], ["O", 0.1027, 0.3377, 0.7493], ["Ta", 0.4324, 0.439, 0.6124], ["Ta", 0.0541, 0.8973, 0.6838], ["O", 0.4689, 0.9423, 0.7187], ["O", 0.5518, 0.4488, 0.428], ["Ta", 0.4323, 0.6724, 0.323], ["O", 0.4652, 0.5251, 0.293], ["O", 0.6996, 0.2843, 0.2228], ["O", 0.406, 0.8165, 0.6121], ["O", 0.9608, 0.7973, 0.7364], ["O", 0.0931, 0.546, 0.6948], ["Ta", 0.1399, 0.1386, 0.3333], ["O", 0.6986, 0.5132, 0.2525], ["Ta", 0.3221, 0.6006, 0.44], ["Ta", 0.9632, 0.5426, 0.6512], ["O", 0.9267, 0.927, 0.6395], ["O", 0.0882, 0.7668, 0.5295], ["O", 0.1426, 0.7726, 0.3229], ["O", 0.102, 0.0858, 0.714], ["O", 0.0993, 0.8199, 0.2232], ["O", 0.2584, 0.9824, 0.6887], ["O", 0.7712, 0.8711, 0.4037], ["O", 0.7064, 0.2241, 0.5317], ["Ta", 0.4675, 0.2657, 0.7624], ["O", 0.6581, 0.7133, 0.2078], ["O", 0.9154, 0.5284, 0.3071], ["O", 0.1727, 0.5437, 0.8355], ["O", 0.0316, 0.5754, 0.9075], ["O", 0.9798, 0.3684, 0.5195], ["Ta", 0.3777, 0.9123, 0.7849], ["Ta", 0.0252, 0.6097, 0.369], ["Ta", 0.634, 0.9035, 0.4213], ["O", 0.9275, 0.4118, 0.3918], ["O", 0.5169, 0.3135, 0.5951], ["O", 0.8756, 0.7934, 0.2853], ["Ta", 0.1741, 0.2753, 0.6977], ["O", 0.2161, 0.4288, 0.4679], ["O", 0.6811, 0.0784, 0.3894], ["O", 0.9231, 0.6937, 0.8416], ["O", 0.5602, 0.7611, 0.6831], ["Ta", 0.8671, 0.2267, 0.3743], ["O", 0.3472, 0.6093, 0.7522], ["O", 0.2864, 0.9891, 0.5907], ["Ta", 0.1498, 0.5276, 0.7663], ["O", 0.9208, 0.1139, 0.5561], ["Sm", 0.543, 0.7956, 0.5424], ["O", 0.6827, 0.9485, 0.5976], ["Ta", 0.2665, 0.8205, 0.5635], ["O", 0.2363, 0.8597, 0.8536], ["O", 0.831, 0.5479, 0.4815], ["O", 0.9138, 0.1863, 0.442], ["O", 0.5653, 0.1164, 0.6254], ["Ta", 0.6753, 0.6616, 0.2742], ["O", 0.0104, 0.2013, 0.3425], ["O", 0.2488, 0.3837, 0.5722], ["O", 0.8046, 0.5136, 0.5869], ["O", 0.6222, 0.7827, 0.8871], ["O", 0.2813, 0.6588, 0.2866], ["O", 0.56, 0.5125, 0.6663], ["Ta", 0.3855, 0.1212, 0.6437], ["O", 0.3044, 0.6533, 0.5127], ["Ta", 0.5593, 0.9208, 0.6617], ["O", 0.669, 0.6163, 0.351], ["O", 0.5271, 0.714, 0.4596], ["O", 0.6267, 0.3795, 0.7948], ["O", 0.7556, 0.0501, 0.6818], ["O", 0.3627, 0.3558, 0.7453], ["O", 0.5149, 0.5954, 0.5723], ["Ta", 0.4868, 0.5853, 0.7192], ["Ta", 0.7385, 0.3774, 0.2864], ["Ta", 0.5028, 0.4331, 0.3633], ["O", 0.3136, 0.4605, 0.6655], ["O", 0.5888, 0.3342, 0.3314], ["Ta", 0.8725, 0.0589, 0.6283], ["O", 0.1344, 0.5888, 0.5871], ["O", 0.8294, 0.5185, 0.6949], ["O", 0.3146, 0.2591, 0.3583], ["O", 0.5142, 0.2293, 0.7], ["O", 0.9366, 0.6864, 0.3986], ["O", 0.1885, 0.6361, 0.4077], ["O", 0.2041, 0.7428, 0.7743], ["Ta", 0.0712, 0.6627, 0.8427], ["Ta", 0.6895, 0.2969, 0.5924], ["Sm", 0.7431, 0.6634, 0.4365], ["O", 0.4617, 0.7944, 0.3797], ["O", 0.406, 0.9055, 0.5188], ["O", 0.793, 0.2465, 0.3116], ["O", 0.8016, 0.7559, 0.5163], ["O", 0.6831, 0.982, 0.4881], ["O", 0.0755, 0.9635, 0.3571], ["O", 0.0326, 0.2318, 0.6482], ["H", 0.6294, 0.7803, 0.1991], ["H", 0.2322, 0.7127, 0.2923], ["H", 0.7119, 0.204, 0.2185], ["H", 0.0844, 0.7839, 0.1892], ["H", 0.5761, 0.8191, 0.8654], ["H", 0.0837, 0.5267, 0.9118], ["H", 0.653, 0.7358, 0.8642], ["H", 0.2659, 0.9109, 0.8847]]}, "structure_after_r2scan": {"lattice_angstrom": [[10.97, 0.0, 0.0], [-5.485, 9.5, 0.0], [0.0, 0.0, 26.614]], "sites_fractional": [["W", 0.1941, 0.7474, 0.0556], ["S", 0.8585, 0.412, 0.9969], ["S", 0.86, 0.4144, 0.1147], ["W", 0.36, 0.0808, 0.0555], ["S", 0.0272, 0.7476, 0.9965], ["S", 0.0265, 0.7472, 0.1137], ["W", 0.1936, 0.2475, 0.0557], ["S", 0.8599, 0.9139, 0.9962], ["S", 0.8602, 0.9137, 0.1145], ["W", 0.3605, 0.5803, 0.0562], ["S", 0.0268, 0.2474, 0.9967], ["S", 0.0266, 0.2471, 0.1146], ["W", 0.5268, 0.9142, 0.0556], ["S", 0.1954, 0.5806, 0.9975], ["S", 0.1932, 0.5806, 0.1149], ["W", 0.5269, 0.4138, 0.0554], ["S", 0.1934, 0.0811, 0.9964], ["S", 0.1934, 0.0805, 0.1145], ["W", 0.6939, 0.7472, 0.0554], ["S", 0.36, 0.4143, 0.9968], ["S", 0.3608, 0.4135, 0.1149], ["W", 0.8602, 0.0803, 0.0555], ["S", 0.5264, 0.7469, 0.9966], ["S", 0.5274, 0.7483, 0.1143], ["W", 0.6931, 0.2469, 0.0561], ["S", 0.3602, 0.914, 0.9965], ["S", 0.3601, 0.9144, 0.1145], ["W", 0.8596, 0.5797, 0.055], ["S", 0.5271, 0.2471, 0.9966], ["S", 0.526, 0.2472, 0.1147], ["W", 0.0267, 0.9146, 0.0553], ["S", 0.6931, 0.5807, 0.996], ["S", 0.6939, 0.5797, 0.1139], ["W", 0.0265, 0.4139, 0.0558], ["S", 0.6936, 0.0808, 0.9967], ["S", 0.6937, 0.0803, 0.1147], ["Ta", 0.8367, 0.1415, 0.5114], ["Sm", 0.793, 0.5678, 0.7735], ["Ta", 0.134, 0.4499, 0.5446], ["O", 0.5902, 0.7748, 0.3006], ["O", 0.8254, 0.2964, 0.63], ["Ta", 0.0534, 0.8491, 0.2933], ["O", 0.6136, 0.6157, 0.7523], ["O", 0.368, 0.057, 0.7888], ["O", 0.9753, 0.7014, 0.629], ["O", 0.2675, 0.1904, 0.6337], ["O", 0.9642, 0.5031, 0.7899], ["Ta", 0.9064, 0.6586, 0.5471], ["O", 0.368, 0.5082, 0.3851], ["O", 0.5111, 0.8826, 0.8133], ["O", 0.1293, 0.0526, 0.2775], ["O", 0.0937, 0.31, 0.7522], ["Ta", 0.4059, 0.3945, 0.6076], ["Ta", 0.0305, 0.8657, 0.6762], ["O", 0.4447, 0.908, 0.712], ["O", 0.546, 0.4272, 0.4326], ["Ta", 0.4198, 0.6504, 0.3283], ["O", 0.452, 0.5029, 0.2977], ["O", 0.6887, 0.2599, 0.2261], ["O", 0.4173, 0.8163, 0.5893], ["O", 0.957, 0.7667, 0.7309], ["O", 0.0676, 0.5215, 0.697], ["Ta", 0.1207, 0.1199, 0.341], ["O", 0.6836, 0.4885, 0.2594], ["Ta", 0.3065, 0.578, 0.4439], ["Ta", 0.9329, 0.5034, 0.6525], ["O", 0.9014, 0.9068, 0.639], ["O", 0.1061, 0.7662, 0.5315], ["O", 0.1256, 0.748, 0.328], ["O", 0.0998, 0.0547, 0.71], ["O", 0.0984, 0.8128, 0.23], ["O", 0.2277, 0.9277, 0.664], ["O", 0.7202, 0.8472, 0.41], ["O", 0.6919, 0.1905, 0.5301], ["Ta", 0.453, 0.2322, 0.757], ["O", 0.6472, 0.6938, 0.2133], ["O", 0.9047, 0.4914, 0.3089], ["O", 0.1747, 0.5243, 0.8338], ["O", 0.0225, 0.5557, 0.9064], ["O", 0.9584, 0.3427, 0.5142], ["Ta", 0.3725, 0.8832, 0.7823], ["Ta", 0.0063, 0.5797, 0.3714], ["Ta", 0.5883, 0.8843, 0.4333], ["O", 0.9012, 0.3807, 0.3966], ["O", 0.5023, 0.2813, 0.5911], ["O", 0.8623, 0.7671, 0.2899], ["Ta", 0.1685, 0.2494, 0.7016], ["O", 0.2081, 0.4066, 0.4708], ["O", 0.6515, 0.0659, 0.404], ["O", 0.9378, 0.6949, 0.8395], ["O", 0.5377, 0.7363, 0.662], ["Ta", 0.8384, 0.1953, 0.3813], ["O", 0.3343, 0.5896, 0.7429], ["O", 0.3302, 0.0055, 0.5651], ["Ta", 0.1403, 0.5024, 0.7657], ["O", 0.9357, 0.1088, 0.5607], ["Sm", 0.5939, 0.7577, 0.5538], ["O", 0.6907, 0.9655, 0.5954], ["Ta", 0.3085, 0.8367, 0.5367], ["O", 0.2521, 0.8336, 0.8536], ["O", 0.8531, 0.564, 0.4887], ["O", 0.9, 0.1491, 0.4454], ["O", 0.5512, 0.0891, 0.6244], ["Ta", 0.6611, 0.6398, 0.2785], ["O", 0.9851, 0.176, 0.3473], ["O", 0.2284, 0.3691, 0.5735], ["O", 0.7893, 0.4779, 0.5835], ["O", 0.7226, 0.8713, 0.8719], ["O", 0.2691, 0.6337, 0.2904], ["O", 0.5425, 0.4881, 0.6577], ["Ta", 0.3661, 0.0897, 0.6313], ["O", 0.2571, 0.6314, 0.5136], ["Ta", 0.551, 0.9174, 0.6555], ["O", 0.6519, 0.597, 0.3558], ["O", 0.5015, 0.6856, 0.47], ["O", 0.6134, 0.3453, 0.789], ["O", 0.733, 0.0219, 0.6847], ["O", 0.3485, 0.3231, 0.7444], ["O", 0.5041, 0.5291, 0.5598], ["Ta", 0.4776, 0.577, 0.7071], ["Ta", 0.723, 0.3482, 0.2898], ["Ta", 0.4914, 0.41, 0.3683], ["O", 0.2982, 0.4254, 0.6648], ["O", 0.5762, 0.312, 0.3363], ["Ta", 0.8683, 0.0555, 0.632], ["O", 0.0737, 0.5257, 0.5931], ["O", 0.7948, 0.4786, 0.6953], ["O", 0.2999, 0.2411, 0.3633], ["O", 0.4773, 0.1903, 0.6921], ["O", 0.9126, 0.656, 0.3974], ["O", 0.164, 0.6019, 0.4103], ["O", 0.1945, 0.7168, 0.7731], ["Ta", 0.0724, 0.6455, 0.8422], ["Ta", 0.6781, 0.2736, 0.5885], ["Sm", 0.7324, 0.6501, 0.4425], ["O", 0.4318, 0.7642, 0.3858], ["O", 0.4188, 0.8872, 0.4807], ["O", 0.76, 0.2074, 0.3183], ["O", 0.8049, 0.7494, 0.5326], ["O", 0.6833, 0.9491, 0.4977], ["O", 0.0609, 0.944, 0.3642], ["O", 0.0238, 0.2223, 0.6548], ["H", 0.6089, 0.74, 0.1931], ["H", 0.2205, 0.688, 0.2947], ["H", 0.71, 0.1873, 0.2174], ["H", 0.0845, 0.8045, 0.1938], ["H", 0.6524, 0.8727, 0.8497], ["H", 0.06, 0.4938, 0.9124], ["H", 0.7843, 0.8546, 0.8508], ["H", 0.289, 0.8819, 0.885]]}, "definitions": "The barrier for holes is the channel's valence edge less the insulator's, and that for electrons is the insulator's conduction edge less the channel's. By our own rule, the glass's valence edge passes over one filled level for every 20 anions, which in oxides usually puts it 0.2 to 0.7 eV under the highest, and with nitrogen can put it further. Its conduction edge passes over up to as many empty levels that are spread over fewer than ten atoms.", "run_times": ["r²SCAN and HSE06 on the channel in our DFT code, 2 runs (3 to 12 atoms): 22 to 28 s each on 16 vCPUs (AMD EPYC, Intel Xeon).", "melt, quench and vibrations of the glass with PET-MAD, 6 runs (102 atoms): 1,715 to 2,418 s each on 4 vCPUs (AMD EPYC).", "r²SCAN relaxation of the glass in our DFT code, 6 runs (102 atoms): 250 to 516 s each on 16 vCPUs (AMD EPYC, Intel Xeon).", "levels of the glass in our DFT code, once with HSE06 and twice with dielectric-dependent PBE0, 6 runs (102 atoms): 305 to 469 s each on 16 vCPUs (AMD EPYC, Intel Xeon).", "melt and quench of the film with PET-MAD, 16 runs (114 atoms): 1,420 to 2,032 s each on 4 vCPUs (AMD EPYC).", "relaxation of the sheet on the film with PET-MAD and D3, 16 runs (150 atoms): 316 to 597 s each on 4 vCPUs (AMD EPYC).", "r²SCAN+rVV10 relaxation of the stack in our DFT code, 16 runs (150 atoms): 61 to 243 s each on 16 vCPUs (AMD EPYC, Intel Xeon)."]}